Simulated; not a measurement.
{"formula": "Au5As", "space_group": "P4/mmm", "property": "electric field gradients and quadrupole couplings", "method": {"name": "r²SCAN", "program": "dft", "known_error": "In our tests on 74 crystals, 83 quadrupole couplings of various elements lay typically 10% from the measured ones, and within 25% four times in five, though small ones can be far off."}, "notes": ["Spin–orbit coupling is left out, which can move the gradients at and beside Au. In our tests it moved some heavy elements' by next to nothing, and Bi's in Bi₂Se₃ by over half."], "caution": "Some of these results are doubtful; see the notes after them.", "structure": {"cell": {"a": 2.868, "c": 13.038}, "sites": [["Au", "1a", 0, 0, 0], ["Au", "2g", 0, 0, 0.3274], ["Au", "2h", 0.5, 0.5, 0.1627], ["As", "1d", 0.5, 0.5, 0.5]], "relaxed_in": "r²SCAN", "starting_structure": "a calculated one from the Alexandria database"}, "values": {"sites": null}, "ground_state": {"method": "r²SCAN", "program": "dft", "energy_above_hull_meV_per_atom": 136, "magnetic_order": "none"}, "notes_on_the_results": {"notes": ["The gradients are for atoms at rest. Vzz is the tensor's principal value of largest size, in 10²¹ V/m², and η its asymmetry. C_Q is the size of eQVzz/h, for ¹⁹⁷Au, which has spin 3/2 and Q = +547 mb (Stone, IAEA, INDC(NDS)-0833, 2021). A site's number counts its element's sites in the structure's order. None is given as a value, since a gradient at Au didn't settle.", "The gradient at Au1 didn't settle, since its Vzz of about +0.02 changes by 0.16 on a coarser mesh of k-points.", "At Au2, Vzz = +3.47 along c and η = 0, so ¹⁹⁷Au has C_Q = 45.9 MHz and its NQR line at 22.9 MHz.", "At Au3, Vzz = +0.44 along c and η = 0, so ¹⁹⁷Au has C_Q = 5.76 MHz and its NQR line at 2.88 MHz. A coarser mesh of k-points changes it by 19%.", "By Löwdin's projections, Au2's d orbitals hold 9.74 electrons, and dxy + dx²−y² − (dxz + dyz)/2 − dz² is 0.00, with z along the axis of Vzz; Au3's d orbitals hold 9.78 electrons, and dxy + dx²−y² − (dxz + dyz)/2 − dz² is 0.00, with z along the axis of Vzz. These counts move charge from anions to cations, so they compare only between sites with like neighbours, and to about 0.03 electron. A positive imbalance makes Vzz more positive, but uneven p orbitals, which aren't counted, often outweigh it.", "Vzz at other sites: As +7.91.", "At another element's site that isn't called unsure, a coarser mesh of k-points may change the gradient by up to a quarter, or by 0.04 × 10²¹ V/m² where it is small."]}, "run_times": {"this_property": ["r²SCAN single point with electric field gradients (6 atoms, 3,600 k-points, 800 eV cutoff): 16 s on 16 vCPUs (AMD EPYC).", "r²SCAN single point with electric field gradients (6 atoms, 1,734 k-points, 800 eV cutoff): 30 s on 4 vCPUs (AMD EPYC).", "r²SCAN single point (6 atoms, 864 k-points): 11 s on 4 vCPUs (AMD EPYC).", "Together these used 7.0 vCPU-minutes."]}}